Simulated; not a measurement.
{"formula": "Ba3TeO6", "space_group": "Fm-3m", "property": "electric field gradients and quadrupole couplings", "method": {"name": "r²SCAN", "program": "dft", "known_error": "In our tests on 74 crystals, 83 quadrupole couplings of various elements lay typically 10% from the measured ones, and within 25% four times in five, though small ones can be far off."}, "notes": ["The gradients are for atoms at rest. Vzz is the tensor's principal value of largest size. A coupling is the size of eQVzz/h, for the isotope's tabulated quadrupole moment Q (Stone, IAEA, INDC(NDS)-0833, 2021). A site's number counts its element's sites in the structure's order.", "Spin–orbit coupling is left out, which can move the gradients at and beside Te. In our tests it moved some heavy elements' by next to nothing, and Bi's in Bi₂Se₃ by over half.", "The remaining notes are on the crystal's structure and ground state.", "The gap in r²SCAN is typically 20 to 30% too narrow, by our tests."], "caution": "The crystal's structure or ground state is in some doubt; see the notes after the results.", "values": {"sites": {"Ba1": {"Vzz_1e21_V_per_m2": 0.0}, "Ba2": {"Vzz_1e21_V_per_m2": 0.0}, "Te": {"Vzz_1e21_V_per_m2": 0.0}, "O": {"Vzz_1e21_V_per_m2": 8.15, "asymmetry": 0.0, "Vzz_axis": "along ⟨100⟩ (towards a neighbouring Te)", "isotope": "17O", "quadrupole_coupling_size_MHz": 5.05, "highest_NQR_line_MHz": 1.51}}}, "structure": {"cell": {"a": 8.836}, "sites": [["Ba", "4a", 0, 0, 0], ["Ba", "8c", 0.25, 0.25, 0.25], ["Te", "4b", 0.5, 0.5, 0.5], ["O", "24e", 0.2819, 0, 0]], "relaxed_in": "r²SCAN", "starting_structure": "a calculated one from the Open Quantum Materials Database"}, "ground_state": {"method": "r²SCAN", "program": "dft", "energy_above_hull_meV_per_atom": 56, "magnetic_order": "none"}, "notes_on_the_results": {"notes": ["Among the atoms of O, Vzz lies along 3 different directions.", "By Löwdin's projections, O's p orbital along the axis of Vzz holds 1.51 electrons, and the two across it 1.76 each on average. These counts move charge from anions to cations, so they compare only between sites with like neighbours, and to about 0.03 electron. In our tests such counts followed large changes of a gradient, but not always those of about 10%.", "The remaining notes are on the crystal's structure and ground state.", "The crystal lies 56 meV per atom above another structure of this formula, one built by analogy with a form of Sr₃TeO₆, in space group P-1."]}, "run_times": {"this_property": ["r²SCAN single point with electric field gradients (10 atoms, 6×6×6 k-mesh): 8 s on 4 vCPUs (Intel Xeon).", "r²SCAN single point (10 atoms, 6×6×6 k-mesh): 9 s on 4 vCPUs (Intel Xeon).", "Together these used 68 vCPU-seconds."]}}